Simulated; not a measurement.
{"formula": "Hf3N4", "space_group": "I-43d", "property": "relaxed structure and ground state", "method": {"name": "PBE", "program": "dft", "in_general": "The crystal is relaxed with density functional theory in a plane-wave PAW code, using PBE, a GGA functional, with spin. DFT starts from a learned potential's guess (PET-MAD or PET-OMat) where that lies near the starting structure, and from the starting structure too where the guess goes far. A few collinear magnetic orders are tried wherever a moment survives, and the relaxation keeps the starting symmetry unless such an order lowers it. All this is at 0 K, for perfectly ordered crystals, without zero-point energy, spin–orbit coupling, a Hubbard U or long-range dispersion forces."}, "structure": {"cell": {"a": 6.736}, "sites": [["Hf", "12a", 0.375, 0, 0.25], ["N", "16c", 0.0662, 0.0662, 0.0662]], "relaxed_in": "PBE", "starting_structure": "a measured one from the Crystallography Open Database", "before_relaxation": {"space_group": "I-43d", "cell": {"a": 6.701}, "sites": [["Hf", "12a", 0.375, 0, 0.25], ["N", "16c", 0.063, 0.063, 0.063]]}}, "values": {"volume_Å3_per_atom": 10.91, "density_g_per_cm3": 12.86, "formation_energy_eV_per_atom": -1.506, "band_gap_eV": 1.03, "least_direct_gap_eV": 1.03, "magnetic_order": "none"}, "measured": ["Measured at an unlisted temperature: a = 6.701 Å (Zerr et al., Nature Materials, 2003; COD 1533300). That crystal was made under high pressure. The relaxed volume is 1.6% larger. In the measured cell, the relaxed fractional coordinates put every atom within 0.04 Å of its measured place."], "notes_on_the_results": {"notes": ["Relaxed Hf₃N₄: space group I-43d, 14 atoms in the primitive cell, 10.91 Å³ per atom, 12.86 g/cm³", "Neighbours: Hf has 8 N (4 at 2.21 and 4 at 2.46 Å) and 12 Hf (8 at 3.15 and 4 at 3.77 Å). N has 6 Hf (3 at 2.21 and 3 at 2.46 Å).", "Formation energy: −1.506 eV per atom, from hcp Hf (space group P6_3/mmc) and N₂ molecules.", "Magnetism: no moments survive from a start with parallel spins.", "Band gap (PBE): 1.03 eV, direct, at Γ."]}, "run_times": {"this_calculation": ["PBE single point, 2 runs (14 atoms): 8 s (4×4×4 k-mesh, spin-polarised) and 8 s (7×7×7 k-mesh) on 4 vCPUs (Intel Xeon).", "PBE relaxation (14 atoms, 4×4×4 k-mesh, 5 steps): 6 s on 4 vCPUs (Intel Xeon).", "PBE single point with band energies, 2 runs (14 atoms, 4×4×4 k-mesh): 6 s (bands at 2 k-points) and 10 s (bands at 32 k-points) on 4 vCPUs (Intel Xeon).", "Together these used 2.5 vCPU-minutes."]}}